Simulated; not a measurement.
{"fragment": "Al(CH3)3", "formula": "AlC3H9", "covered_by": "Me-amd*, 4 in the cell, or 2.4 a nm²", "abbreviations": {"Me-amd": "N,N'-dimethylacetamidinate, C4H9N2"}, "face": "Ru(10-15)", "about": "Part of a network of reactions for the thermal atomic layer deposition of Ru on itself. The slab was cut from the crystal at rev-vdW-DF2's lattice (a = 2.711, c = 4.276 Å), and is 7.2 Å thick, with its lowest 50% of atoms held. It has narrow (0001) terraces, between steps of both close-packed sorts. In rev-vdW-DF2's tests of this slab with Cl, CO and an adatom, a finer k-mesh than the energies' moved an energy of adsorption by up to 0.01 eV (0.6%), a wider cell (where the site was the same) by 0.01 eV (0.6%), and more held layers by 0.13 eV (7.0%), where the percentages are of those energies' mean size.", "method": "Plane-wave PAW DFT in our DFT code. rev-vdW-DF2 made the structures and vibrations, from starts that learned potentials proposed, and r²SCAN+rVV10, optB88-vdW and RPBE are single points on those structures. optB88-vdW is close kin to rev-vdW-DF2, so their agreement shows little. RPBE has no dispersion, so it binds large fragments too weakly, to the slab and to each other. A star marks what is adsorbed. Energies are electronic, with no zero-point energy unless they say so. PET-MAD ran with D3 dispersion. The slab is Ru100, with its lowest 50 atoms held, in a cell of 1.69 nm² by 27.5 Å, with a dipole correction. Its k-mesh is 2×2 shifted for structures and 2×2 shifted for energies, which are extrapolated from a Gaussian smearing of 0.2 eV. Each energy had a search for lower electronic states. rev-vdW-DF2's also tested for a magnet, and the other methods have spin only where it found one. In a bond or a structure the slab's atoms are marked (s) and the layer's (l), and z is from the slab's highest atom under the layer alone. Atoms count as bonded within 1.22 times the sum of their covalent radii plus 0.1 Å, and hollows of different stacking aren't told apart. Wavenumbers are with the slab held still, so by the reduced mass the stretch of a bond to one of its atoms is too low, by up to about half where that atom is much the lighter. The layer is held still too, so the stretch of a heavy atom's bond to one of its light atoms can be several times too low. The layer's copies are spectators, and whatever the equation names is added to them. Every structure has that same count, which stay whole on the slab but are arranged anew, and its energy is taken against the layer alone, as its own search arranged it, which needn't be the lowest way. What is added can squeeze the spectators into the rest of a small cell, which can cost more than on a wide face at this coverage. Only a metal atom that is added, bare or in a complex, may bond to spectators, and not if one of its ligands is their like. Any other bond to one counts as another species, and so as another step. Whether such a layer would form, or last at a process's temperature, isn't tested here.", "the_layer_alone_in_rev-vdW-DF2": {"copies_by_their_bonds": {"N to 1 Ru (×2)": 4}}, "known_errors": ["Against 9 binding energies of H, O and small molecules on Ru, Rh and Ir, derived from measurements, the mean absolute error was 0.33 eV (29% of the mean size) in rev-vdW-DF2, 0.49 (43%) in r²SCAN+rVV10, 0.33 (29%) in optB88-vdW and 0.29 (25%) in RPBE. In rev-vdW-DF2, all of them were too strong. RPBE's error is mostly that of NH₃ and two alkanes, which it binds too weakly or not at all. In rev-vdW-DF2, 7 differences between them of over 0.2 eV (0.61 on average) were 25% off, and 100% had the right sign. So rev-vdW-DF2 missed our pass mark (0.2 eV and 25%, with differences under 50% off and 85% right in sign). Trends between faces are barely tested. No measured case had a halogen, a precursor or a large ligand, or was on Mo or a compound.", "In all 26 whole reactions that were checked against tabulated enthalpies (of metal halides, carbonyls and RuO₄), all four methods put the way from the gaseous precursor to the film too far uphill, by a mean 1.6 to 1.9 eV a molecule (47% to 57% of the mean size). Their spread doesn't show this error, and how it's shared among the steps is unknown.", "That check is of clean faces. Among spectators only two values were checked, water's binding among O on Ru and CO's barrier to burning among O on Rh (with 0.44 of a layer, against the measured 0.5), and the mean absolute error was 0.18 eV (20% of the mean size) in rev-vdW-DF2, 0.33 (37%) in r²SCAN+rVV10, 0.18 (21%) in optB88-vdW and 0.27 (30%) in RPBE. These are too few for a pass.", "A lower arrangement may exist. A fragment that is no step's reactant has seldom had such a start.", "Of 161 random states and tops on covered faces, a search twice as long from another seed found one lower by over 0.1 eV for 29 (18%), by 1.12 eV at most, and only a higher one for 25. It found one for 1 of the 2 that had none.", "In 14 random cases with no spin in the narrower cells, VASP's r²SCAN+rVV10 gave the saddles' heights over their two ends within 0.008 eV of this program's on average (1.0% of their mean size), and 0.04 eV at worst."], "search": "The learned potential PET-MAD relaxed 56 starts, and then 32 changes to the lowest. The starts brought the free molecule down onto the layer or into a hole in it, or took its poses from the clean face, so a lower form may lie behind a barrier. Some were set aside, as it broke up (19 starts). Another learned potential relaxed the lowest again. DFT relaxed 5 of the proposed structures.", "reaction": "Al(CH3)3(g) → Al(CH3)3*", "its_energy_eV": {"covered": {"rev-vdW-DF2": -2.05, "r²SCAN+rVV10": -2.47, "optB88-vdW": -2.01, "RPBE": 0.26, "range": "2.73 eV, 161% of their mean size (0.46 eV without RPBE)", "signs": "differ, but only by RPBE's"}, "clean": {"rev-vdW-DF2": -2.69, "r²SCAN+rVV10": -3.07, "optB88-vdW": -2.61, "RPBE": -1.54}}, "rise_from_the_clean_face_eV": {"rev-vdW-DF2": 0.63, "r²SCAN+rVV10": 0.6, "optB88-vdW": 0.6, "RPBE": 1.79, "range": "1.19 eV, 131% of their mean size (0.03 eV without RPBE)", "signs": "agree"}, "in_rev-vdW-DF2": {"bonded": "Al to 3 Ru; C to 1 Ru (×2)", "bonded_on_the_clean_face": "Al to 3 Ru; C to 1 Ru (×2)", "bonds_to_the_slab_Å": {"Al1–Ru(s)": [2.5, 2.58, 2.59], "C2–Ru(s)": [2.26], "C6–Ru(s)": [2.22]}, "own_bonds_Å": {"Al1–C2": 2.23, "Al1–C6": 2.28, "Al1–C10": 1.99}, "bader_charge_e": 0.27, "bader_charges_e": {"Al1": 2.06, "C2": -0.52, "C6": -0.48, "C10": -0.67}, "work_function_eV": {"the_layer_alone": 2.95, "with_it": 2.89}, "wavenumbers_cm-1": "79 94 127 132 160 170 181 213 224 237 290 314 392 398 547 568 614 632 654 665 683 1145 1155 1174 1361 1367 1387 1404 1409 1415 2854 2884 2916 2927 2935 2985 3001 3024 3036", "to_the_nearest_spectators_Å": ["H9–H(l) 2.11", "H13–H(l) 2.11", "H5–H(l) 2.27"], "structure_Å": "Al1 0.00 0.00 1.64; C2 -1.86 1.07 2.25; H3 -1.44 0.58 3.15; H4 -1.77 2.15 2.43; H5 -2.92 0.77 2.26; C6 -0.84 -2.05 2.18; H7 -1.66 -2.74 1.90; H8 -1.28 -1.39 2.95; H9 -0.04 -2.63 2.66; C10 1.24 0.21 3.18; H11 1.14 -0.64 3.87; H12 2.28 0.24 2.81; H13 1.06 1.13 3.77; Ru(s) 0.65 0.50 -0.81; Ru(s) -1.88 0.73 0.02; Ru(s) -0.61 -1.77 -0.02; H(l) -0.31 -4.71 2.87; H(l) 1.57 2.91 2.75; H(l) -4.00 2.61 3.07"}, "notes": ["Some of the clean face's values are from a cell of another width."], "doubts": ["Some of these results are doubtful; see the notes after them."], "notes_on_the_results": {"doubts": ["In rev-vdW-DF2 1 of 5 starts of Al(CH3)3* didn't stay as they were. The lowest of those became Al(CH3)* + 2 CH3*, 0.18 eV above the given state, which may be short-lived.", "On PET-MAD 19 of 56 starts of Al(CH3)3* broke up, so it may split where it reaches the slab, as most of those starts put it in a ready hole in the layer. Its state is only the lowest that stayed whole.", "In rev-vdW-DF2 3 of 4 starts of Al(CH3)3* on the clean face didn't stay as they were. The lowest of those became Al(CH3)* + 2 CH3*, 1.38 eV below the given state, which may be short-lived.", "On PET-MAD 24 of 112 starts of Al(CH3)3* on the clean face broke up, so it may split as it lands. Its state is only the lowest that stayed whole."]}, "run_times": ["a search for a fragment's layers with the learned potential PET-MAD (220 atoms): 7,335 s on 16 vCPUs (AMD EPYC).", "anneals by molecular dynamics, and relaxations with a learned potential, and not DFT (160 atoms): 135 s on one shared H100.", "relaxations with a learned potential, and not DFT, 2 runs (160 to 173 atoms): 2 to 3 s each on one shared H100.", "rev-vdW-DF2 relaxation of a slab in our DFT code, 9 runs (160 to 173 atoms): 696 to 2,321 s each on 16 vCPUs (AMD EPYC, Intel Xeon).", "rev-vdW-DF2 single point on a slab in our DFT code, with a search for lower electronic states, 7 runs (160 to 173 atoms): 94 to 2,451 s each on 16 vCPUs (AMD EPYC, Intel Xeon).", "a search for a fragment's poses with the learned potential PET-MAD (113 atoms): 1,422 s on 16 vCPUs (Intel Xeon).", "a search for a fragment's poses among spectators with the learned potential PET-MAD (173 atoms): 2,407 s on 16 vCPUs (Intel Xeon).", "r²SCAN+rVV10 single point on a slab in our DFT code, with a search for lower electronic states, 4 runs (160 to 173 atoms): 305 to 550 s each on 16 vCPUs (AMD EPYC).", "optB88-vdW single point on a slab in our DFT code, with a search for lower electronic states, 4 runs (160 to 173 atoms): 96 to 293 s each on 16 vCPUs (AMD EPYC, Intel Xeon).", "RPBE single point on a slab in our DFT code, with a search for lower electronic states, 4 runs (160 to 173 atoms): 100 to 175 s each on 16 vCPUs (AMD EPYC, Intel Xeon).", "rev-vdW-DF2 force constants of an adsorbate by finite differences in our DFT code, 3 runs (173 atoms): 2,086 to 3,397 s each on 16 vCPUs (Intel Xeon).", "rev-vdW-DF2 relaxation with a molecule's height held in our DFT code, with the learned potential PET-MAD choosing the steps, 2 runs (173 atoms): 524 to 784 s each on 16 vCPUs (AMD EPYC)."]}